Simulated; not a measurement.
{"formula": "Ti4SnBiN2", "space_group": "P-6m2", "property": "Mössbauer parameters", "of": {"nucleus": "119Sn"}, "method": {"name": "r²SCAN", "program": "dft", "known_error": "In our tests its isomer shifts missed 27 measured ones by 0.12 mm/s on average, and its splittings were typically a quarter off, and too large for tin(II)."}, "notes": ["The parameters are for atoms at rest. Velocities are for the γ ray of 23.87 keV. The splitting has the sign of eQVzz, for the excited level's tabulated quadrupole moment Q of −132 mb (Stone, IAEA, INDC(NDS)-0833, 2021).", "The isomer shift is against CaSnO₃ or SnO₂, from the density at the nucleus by a straight line that is fitted to the measured shifts of 27 sites. How well it ranks similar crystals hasn't been tested.", "Spin–orbit coupling is left out, which can move the gradients at and beside Sn and Bi. In our tests it moved some heavy elements' by next to nothing, and Bi's in Bi₂Se₃ by over half."], "values": {"sites": {"Sn": {"isomer_shift_mm_per_s": 2.06, "quadrupole_splitting_mm_per_s": 2.42, "Vzz_1e21_V_per_m2": -29.2, "asymmetry": 0, "Vzz_axis": "along c"}}}, "structure": {"cell": {"a": 3.239, "c": 13.201}, "sites": [["Ti", "2g", 0, 0, 0.3242], ["Ti", "2h", "1/3", "2/3", 0.1743], ["Sn", "1a", 0, 0, 0], ["Bi", "1d", "1/3", "2/3", 0.5], ["N", "2i", "2/3", "1/3", 0.2504]], "relaxed_in": "r²SCAN", "starting_structure": "a calculated one from the Open Quantum Materials Database"}, "ground_state": {"method": "r²SCAN", "program": "dft", "energy_above_hull_meV_per_atom": 110, "magnetic_order": "none"}, "notes_on_the_results": {"notes": ["By Löwdin's projections, Sn's valence shell holds 1.48 s and 2.95 p electrons, of which the p orbital along the axis of Vzz holds 1.27 electrons, and the two across it 0.84 each on average. These counts move charge from anions to cations, so they compare only between sites with like neighbours, and to about 0.03 electron. In our tests such counts followed large changes of a gradient, but not always those of about 10%. In a few test crystals an s electron was worth about +3.6 mm/s of shift, and a p electron −0.4."]}, "run_times": {"this_property": ["r²SCAN single point with electric field gradients (8 atoms, 4,375 k-points): 16 s on 16 vCPUs (AMD EPYC).", "r²SCAN single point with electric field gradients (8 atoms, 2,000 k-points): 44 s on 4 vCPUs (Intel Xeon).", "r²SCAN single point (8 atoms, 900 k-points): 42 s on 4 vCPUs (Intel Xeon).", "Together these used 10 vCPU-minutes."]}}